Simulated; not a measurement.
{"formula": "BaCuSn2", "space_group": "Cmcm", "property": "optical response and colour of a metal", "method": {"name": "r²SCAN", "program": "dft", "known_error": "In our tests on 21 metals, its reflectance near 633 nm missed the measured one by 4 percentage points in the median, but by 19 to 28 in copper, TiN and AuAl₂, and in an earlier test by 38 in VN."}, "notes": ["The spectrum is that of independent particles, without local fields or spin–orbit coupling. The free electrons' damping isn't calculated, but taken as 0.1 eV. The transitions between bands are smeared by 0.1 eV, and their lifetimes, which would smooth peaks and dips, are left out.", "A reflectance is a flat surface's at normal incidence, and the colour is that of its mirror reflection in daylight. They and ε are means over polarisations. The film is free-standing and has that mean ε, and the sunlight is AM1.5G. The sphere is far smaller than the wavelength, and a value for a range is a mean over photon energy.", "r²SCAN puts the filled d bands of Cu too high, so any transitions from them begin too low, in a true metal by some tenths of an eV.", "The lowest plasmon is taken as the first energy at which ε₁ rises through zero with an ε₂ under 2, or under 5 if that zero is sharp. The strongest peak of energy loss can lie far higher. Over 8 eV ε₁ often grazes zero, so the plasmon can be many eV wide, and another zero could have counted. Its energy hasn't been tested against measurement.", "The remaining notes are on the crystal's structure and ground state.", "A crystal with this formula and space group has been made, but this one began from another, predicted structure, and needn't have the same arrangement of atoms."], "values": {"unscreened_plasma_energy_of_free_electrons_eV": 3.83, "least_unscreened_plasma_energy_over_polarisations_eV": 1.7, "polarisation_of_plasmon_and_onset": "along c", "lowest_plasmon_eV": 11.24, "interband_onset_eV": null, "reflectance_percent": {"450 nm": 56, "550 nm": 51, "633 nm": 50, "650 nm": 50}, "permittivity_at_633_nm": {"ε1": 9.2, "ε2": 21}, "interband_ε2": {"0.5 eV": 14, "0.75 eV": 25, "1 eV": 20, "1.25 eV": 15, "1.5 eV": 14, "2 eV": 21, "3 eV": 19, "5 eV": 6.2}, "colour_CIELAB": {"L*": 77, "a*": 2, "b*": -4, "C*": 5}, "sunlight_absorbed_by_an_opaque_piece_percent": 48, "daylight_through_a_10_nm_film_percent": 21, "width_of_hyperbolic_range_eV": 0.26, "absorption_of_a_small_sphere_in_water_um2_per_um3": {"400 to 700 nm": 11, "700 to 1350 nm": 5.8}, "mean_interband_ε2_from_800_to_2500_nm": 18}, "structure": {"cell": {"a": 4.351, "b": 13.267, "c": 7.541}, "sites": [["Ba", "4c", 0, 0.056, 0.25], ["Cu", "4c", 0, 0.7839, 0.25], ["Sn", "8f", 0, 0.3349, 0.0529]], "relaxed_in": "r²SCAN", "starting_structure": "a calculated one from the Alexandria database"}, "ground_state": {"method": "r²SCAN", "program": "dft", "energy_above_hull_meV_per_atom": 87, "magnetic_order": "none"}, "notes_on_the_results": {"notes": ["The free electrons' plasma energy is 3.83 eV (3.9 along a, 1.7 along b and 5.1 along c). The plasmon is given for light polarised along c, where the crystal conducts best. That polarisation's ε₁ first rises through zero at 1.31 eV, but with an ε₂ of 17 that is too damped to count as a plasmon. The lowest zero that is sharp, or has little loss, is the plasmon at 11.24 eV.", "Up to 8 eV, the mean ε₂ of the transitions between bands has local peaks of 26 at 0.8 eV and 22 at 2.6 eV. For light polarised along c, the ε₂ of the transitions between bands is already over 1 at 0.3 eV, the lowest energy that is looked at, so no onset is given. A clear window, in which it stays under 1 just above the plasmon, is looked for only where the plasmon lies under 5 eV.", "At 633 nm, depending on the polarisation, it reflects 47% along a, 52% along b and 52% along c, a contrast of 5 points.", "Between 0.5 and 5 eV, a small sphere of it in water absorbs with its most prominent peak at 1.40 eV, where its cross-section for each volume is 7.5 μm² per μm³ and ε is 0.85 + 12i for the polarisation that absorbs most. By 5 eV that cross-section has risen further, to 85. The sphere's plasmon needs ε₁ near −3.5 and a small ε₂.", "From 0.37 eV to 0.63 eV the crystal is hyperbolic: ε₁ is negative for one polarisation and positive for another, and in both larger in size than ε₂. The loss matters least at 0.44 eV, where ε is −35 + 34i along a, 18 + 12i along b and −93 + 36i along c. Its lower end is set by the positive ε₁, and just beyond it ε is 10 + 12i along b. Its upper end is set by the negative ε₁, and just beyond it ε is −27 + 28i along c.", "The remaining notes are on the crystal's structure and ground state.", "Another structure of this formula, one from the Materials Project in space group Cmcm too but with its atoms arranged differently, lies 62 meV per atom below the crystal."]}, "run_times": {"this_property": ["r²SCAN single point with independent-particle optics (8 atoms, 300 k-points, 128 bands, k·p interpolation between the k-points): 2.8 min on 4 vCPUs (Intel Xeon)."]}}